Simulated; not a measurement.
{"formula": "Ca3Ni6Sn5", "space_group": "Immm", "property": "optical response and colour of a metal", "method": {"name": "r²SCAN", "program": "dft", "known_error": "In our tests on 21 metals, its reflectance near 633 nm missed the measured one by 4 percentage points in the median, but by 19 to 28 in copper, TiN and AuAl₂, and in an earlier test by 38 in VN."}, "notes": ["The spectrum is that of independent particles, without local fields or spin–orbit coupling. The free electrons' damping isn't calculated, but taken as 0.1 eV. The transitions between bands are smeared by 0.1 eV, and their lifetimes, which would smooth peaks and dips, are left out.", "A reflectance is a flat surface's at normal incidence, and the colour is that of its mirror reflection in daylight. They and ε are means over polarisations. The film is free-standing and has that mean ε, and the sunlight is AM1.5G. The sphere is far smaller than the wavelength, and a value for a range is a mean over photon energy.", "The lowest plasmon is taken as the first energy at which ε₁ rises through zero with an ε₂ under 2, or under 5 if that zero is sharp. The strongest peak of energy loss can lie far higher. Over 8 eV ε₁ often grazes zero, so the plasmon can be many eV wide, and another zero could have counted. Its energy hasn't been tested against measurement."], "values": {"unscreened_plasma_energy_of_free_electrons_eV": 3.63, "least_unscreened_plasma_energy_over_polarisations_eV": 2.91, "polarisation_of_plasmon_and_onset": "along a", "lowest_plasmon_eV": 13.65, "interband_onset_eV": null, "reflectance_percent": {"450 nm": 43, "550 nm": 49, "633 nm": 53, "650 nm": 53}, "permittivity_at_633_nm": {"ε1": -2.8, "ε2": 13}, "interband_ε2": {"0.5 eV": 75, "0.75 eV": 44, "1 eV": 28, "1.25 eV": 23, "1.5 eV": 17, "2 eV": 13, "3 eV": 11, "5 eV": 6.8}, "plasmonic_quality_−ε1/ε2_at_633_nm": 0.22, "colour_CIELAB": {"L*": 75, "a*": 1, "b*": 6, "C*": 6}, "sunlight_absorbed_by_an_opaque_piece_percent": 41, "daylight_through_a_10_nm_film_percent": 35, "width_of_hyperbolic_range_eV": 0.0, "absorption_of_a_small_sphere_in_water_um2_per_um3": {"400 to 700 nm": 21, "700 to 1350 nm": 7.0}, "mean_interband_ε2_from_800_to_2500_nm": 33}, "structure": {"cell": {"a": 4.292, "b": 9.872, "c": 12.34}, "sites": [["Ca", "2a", 0, 0, 0], ["Ca", "4i", 0, 0, 0.3088], ["Ni", "4h", 0, 0.1818, 0.5], ["Ni", "8l", 0, 0.2809, 0.1095], ["Sn", "2d", 0.5, 0, 0.5], ["Sn", "8l", 0, 0.3314, 0.3273]], "relaxed_in": "r²SCAN", "starting_structure": "a guess, made by putting other elements into another crystal's structure, and relaxing or resizing it with learned potentials"}, "ground_state": {"method": "r²SCAN", "program": "dft", "energy_above_hull_meV_per_atom": 9, "magnetic_order": "none"}, "notes_on_the_results": {"notes": ["The free electrons' plasma energy is 3.63 eV (4.1 along a, 3.8 along b and 2.9 along c). The plasmon is given for light polarised along a, where the crystal conducts best. That polarisation's ε₁ first rises through zero at 1.73 eV, but with an ε₂ of 12 that is too damped to count as a plasmon. The lowest zero that is sharp, or has little loss, is the plasmon at 13.65 eV.", "For light polarised along a, the ε₂ of the transitions between bands is already over 1 at 0.3 eV, the lowest energy that is looked at, so no onset is given. A clear window, in which it stays under 1 just above the plasmon, is looked for only where the plasmon lies under 5 eV.", "At 633 nm, by axis, ε is 1.7 + 13i along a, −3.2 + 15i along b and −7.0 + 11i along c. Depending on the polarisation, it reflects 45% along a, 53% along b and 60% along c, a contrast of 15 points.", "The absorption of a small sphere of it in water has no strong, clear peak between 0.5 and 5 eV, but rises to 68 μm² per μm³ by 5 eV. The sphere's plasmon needs ε₁ near −3.5 and a small ε₂.", "From 1.74 eV to 3.47 eV, ε₁ is negative for one polarisation and positive for another, and that is the widest of several such stretches. But to count as hyperbolic it has to be larger in size than ε₂ in both, and no such range is 0.05 eV wide. Within that stretch it comes nearest at 2.53 eV, where ε is 1.8 + 12i along a, −0.76 + 11i along b and −1.3 + 8.7i along c."]}, "run_times": {"this_property": ["r²SCAN single point with independent-particle optics (14 atoms, 288 k-points, 144-point k-mesh for the optics, 228 bands, k·p interpolation between the k-points): 78 s on 16 vCPUs (AMD EPYC)."]}}